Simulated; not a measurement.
{"title": "Later ligand exchange, on amorphous SiO₂ with 4.1 OH per nm²: first Si(nPr)(OMe)₃ binds at O–H and loses OMe as MeOH; and in this step the grafted group loses OMe as MeOH to another O–H", "sort": "later ligand exchange", "process": "Steps of this sort occur in an inhibitor's adsorption for area-selective deposition. These molecules and this surface are one of many combinations that were calculated for comparison, and need not be a working process.", "equation": "O–H* + O–Si(nPr)(OMe)₂* → (O)₂Si(nPr)(OMe)* + MeOH", "notation": "A star marks what is bound to the surface. The atoms before a grafted atom count the surface's hydrogens that its ligands have taken, and it may be bonded to more. nPr is propyl and OMe is methoxo.", "surface": "amorphous SiO₂ with 4.1 OH per nm², carrying the product of O–H* + Si(nPr)(OMe)₃ → O–Si(nPr)(OMe)₂* + MeOH. Its Si atom is bonded to one O of the face's own", "molecules": ["Si(nPr)(OMe)₃, trimethoxy(propyl)silane", "MeOH, methanol"], "series": [{"series": "on amorphous SiO₂ with 4.1 OH per nm²: first Si(nPr)L₃ binds at O–H and loses L as HL; and in this step the grafted group loses L as HL to another O–H", "what_changes": "the ligand L", "here": "OMe"}, {"series": "on amorphous SiO₂ with 4.1 OH per nm²: first a precursor of Si binds at O–H and loses OMe as MeOH; and in this step the grafted group loses OMe as MeOH to another O–H", "what_changes": "the rest of the precursor", "here": "Si(nPr)(OMe)₃"}, {"series": "on amorphous SiO₂ with 4.1 OH per nm²: Si(nPr)(OMe)₃ loses one OMe after another, the first as it arrives from the gas", "what_changes": "the number of ligands already lost", "here": 1}], "method": {"slab": "The slab was cut from a glass that the learned potential PET-MAD-S 1.6 quenched from the melt, and that r²SCAN+rVV10 relaxed to zero stress. Its lower part is held, and the cut bonds there are capped with H or OH. That potential chose which silanols to condense, and annealed the top, and r²SCAN+rVV10 then chose among several forms. This is one patch of 1.5 nm² of one glass, whose sites differ from each other and from other patches'. It has strained small rings, and hollows about 5 Å deep. The first exchange was kept to silanols with another Si's within 3.2 Å, so that a second is in reach. For this record DFT relaxed all but the 34 held atoms of the slab's 121 (Si₃₀C₅H₂₄O₆₂), in a periodic cell of 12.05 by 12.04 Å at 91° (1.45 nm²) that is 27.5 Å high.", "dft": "Plane-wave PAW DFT in our DFT code, with a cutoff of 540 eV (around which the plane waves fade out), the Γ point alone, Gaussian smearing of 0.01 eV and a dipole correction. Each gas is one molecule in a box, at the same cutoff. Structures were converged on r²SCAN+rVV10's own forces, to 0.03 eV/Å unless a doubt says otherwise, by our optimiser, in which a learned potential only chooses the next point. Each energy is then a single point with a search for lower electronic states, magnetic ones included. The values in HSE06-D3(BJ), rev-vdW-DF2, RPBE and ωB97M-V are such single points on r²SCAN+rVV10's structures, and not those methods' own minima or saddles. RPBE has no dispersion term, so can put a state that dispersion binds, as it does a large adsorbed molecule, far too high.", "search": "Paths were searched with the potential PET-MAD (PET-MAD-S 1.6, learned from r²SCAN without spin), with D3(BJ) added. From 10 choices of reacting atoms it relaxed 224 poses with the bonds half made, tried to climb from 32 of them to saddles, and drove the bonds from 20 other starts, and found 49 paths, repeats included. The choices were of these sorts: at an OH bonded to one Si, with that group's own hydrogen; at an OH bonded to one Si, whose proton is passed on by an OH bonded to one Si. A second learned potential made 192 further searches for saddles. The path that is given began as the second potential's proposal. 8 of the lowest paths were then tried in DFT. The record gives one that runs downhill from the gas if there is one, and otherwise the lowest, preferring those without side reactions. Each saddle has a negative curvature in DFT, and was followed down on both sides. A lower path, or another reaction altogether, may exist.", "clusters": "A value “on a cluster” is the slab's in ωB97M-V, plus the named method's less ωB97M-V's on C2H16O5Si3, which is cut from each structure around the reacting atoms, with H on its 9 cut bonds. A gas is its own cluster. Those runs are our DFT code's, all-electron and scalar-relativistic, with the functionals in x2c-TZVPPall with added diffuse functions, and with no counterpoise correction. CCSD(T) is on restricted Hartree–Fock orbitals, with a frozen core and frozen natural orbitals, in x2c-TZVPPall, and MP2 adds the step to x2c-QZVPPall with diffuse functions, without extrapolating. Whatever the cluster leaves out, such as most of a molecule's binding by dispersion, stays the hybrid's. As a test of the cut, the change from r²SCAN+rVV10 to ωB97M-V in the barrier differs by 0.01 eV between cluster and slab, or 1% of that value.", "zero_point_terms": "They are harmonic, from the vibrations of 17 atoms at and around the reacting bonds, with all the others held. Each is for r²SCAN+rVV10's own states, and needn't suit a method whose value is between others.", "warnings": "The optimiser's points go through the program's interface for dynamics, which can warn of a trajectory's energy whenever the search jumps to an unrelated structure. A real change of electronic state at a given structure shows against its single point, and is then listed as a doubt."}, "known_errors": ["This sort of step missed our check against measurements. Against 4 measured apparent activation energies, of silanes with silica's OH and of water with Al–CH₃, with zero-point terms added, r²SCAN+rVV10 was off by 0.27 eV on average (31% of their mean size), and too low in 2. On the same structures the error was 0.26 eV (30%) in HSE06-D3(BJ), 0.28 eV (33%) in rev-vdW-DF2, 0.48 eV (56%) in RPBE. Of 5 differences over 0.3 eV between those cases, r²SCAN+rVV10 had the right sign in 3, and was off by 0.45 eV (55%) on average. One reference was measured in supercritical CO₂, and one is our slope through two measured rates. No barrier of a metal precursor, or on a nitride, was checked. As a rough test of energies, one molecule's ligand exchanges in r²SCAN+rVV10 released this share of a whole cycle's measured heat, which includes the film's condensation: 72% for Al₂O₃.", "In 97 random steps of this kind, searched with one potential, a second search with twice the tries found a path more than 0.1 eV lower, or one with no barrier, in 16, where barriers averaged 0.9 eV. Three slower ones hadn't ended, and neither search can find a mechanism that wasn't among its routes.", "On our structures, mostly of non-metals, VASP's single points repeated 133 of r²SCAN+rVV10's barriers to 0.008 eV on average (1% of their mean size), and 159 reaction energies to 0.012 eV (1%). A finer k-mesh moved such values by under 0.01 eV on average (under 1%), and by 0.17 eV at most.", "Energies are electronic ones, extrapolated to no smearing, with no zero-point, thermal or entropy terms and no spin–orbit coupling. They hold for this slab and coverage, and the slab's size wasn't varied for this case."], "reacting_bonds": {"site_and_mechanism": "at an OH bonded to one Si, whose proton is passed on by an OH bonded to one Si", "bonds_to_form": ["H99–O113", "Si101–O96", "H97–O98"], "bonds_to_break": ["O98–H99", "Si101–O113", "O96–H97"]}, "outcome": "One saddle was found on the path.", "values": [{"quantity": "barrier", "definition": "The energy of the saddle less that of the surface before the step. The path itself starts 0.21 eV above the latter, and no barrier between those two was calculated.", "eV": {"r²SCAN+rVV10": 1.21, "CCSD(T) on a cluster": 1.44, "HSE06-D3(BJ)": 1.37, "rev-vdW-DF2": 1.2, "RPBE": 1.4, "ωB97M-V": 1.42}, "agreement": "The slab's 4 methods with dispersion span 0.22 eV, or 18% of r²SCAN+rVV10's value.", "zero_point_term_to_add_eV": {"r²SCAN+rVV10": -0.12}}, {"quantity": "reverse barrier", "definition": "The energy of the saddle less that of the path's end.", "eV": {"r²SCAN+rVV10": 0.86, "CCSD(T) on a cluster": 1.11, "HSE06-D3(BJ)": 0.97, "rev-vdW-DF2": 0.83, "RPBE": 1.39, "ωB97M-V": 1.06}, "agreement": "The slab's 4 methods with dispersion span 0.23 eV, or 27% of r²SCAN+rVV10's value.", "zero_point_term_to_add_eV": {"r²SCAN+rVV10": -0.14}}, {"quantity": "reaction energy", "definition": "The energy of the products apart less that of the surface before the step. It's negative where the step releases energy. The surface after was relaxed from this path's end, and may not be in its lowest form.", "eV": {"r²SCAN+rVV10": 0.7, "CCSD(T) on a cluster": 0.67, "HSE06-D3(BJ)": 0.75, "rev-vdW-DF2": 0.7, "RPBE": 0.11, "ωB97M-V": 0.69}, "agreement": "The slab's 4 methods with dispersion agree on the sign, and span 0.06 eV, or 9% of r²SCAN+rVV10's value. RPBE, without dispersion, has the same sign as r²SCAN+rVV10.", "zero_point_term_to_add_eV": {"r²SCAN+rVV10": -0.04}}, {"quantity": "reaction energy before anything leaves", "definition": "The energy of the path's end less that of the surface before the step.", "eV": {"r²SCAN+rVV10": 0.35, "CCSD(T) on a cluster": 0.34, "HSE06-D3(BJ)": 0.4, "rev-vdW-DF2": 0.37, "RPBE": 0.01, "ωB97M-V": 0.36}, "agreement": "The slab's 4 methods with dispersion agree on the sign, and span 0.05 eV, or 14% of r²SCAN+rVV10's value.", "zero_point_term_to_add_eV": {"r²SCAN+rVV10": 0.01}}, {"quantity": "desorption energy of what leaves", "definition": "The energy of the products apart less that of the path's end. It includes the surface's relaxation afterwards, and no barrier to it was searched for.", "eV": {"r²SCAN+rVV10": 0.35, "CCSD(T) on a cluster": 0.34, "HSE06-D3(BJ)": 0.35, "rev-vdW-DF2": 0.33, "RPBE": 0.1, "ωB97M-V": 0.33}, "agreement": "The slab's 4 methods with dispersion agree on the sign, and span 0.02 eV, or 6% of r²SCAN+rVV10's value. RPBE, without dispersion, has the same sign as r²SCAN+rVV10.", "zero_point_term_to_add_eV": {"r²SCAN+rVV10": -0.06}}], "rate_constants": {"about": "log₁₀ of rates in s⁻¹ over one saddle at one site, by harmonic transition-state theory. Each takes its method's energies, and r²SCAN+rVV10's quantum vibrations of the atoms that the zero-point terms cover, with those under 50 cm⁻¹ raised to that. The spread is that of the methods with dispersion. It isn't the whole error, since tunnelling, other paths, anharmonic motion and the other atoms' entropy are left out. None is given where a barrier is too low for the theory, or from a molecule that the method binds by under 3kT. They haven't been checked against measurements, and aren't rates of growth or etching.", "tables": [{"of": "From the surface before the step over the saddle.", "rates": [{"celsius": 100, "log10_per_second": {"r²SCAN+rVV10": -3.1, "CCSD(T) on a cluster": -6.3, "HSE06-D3(BJ)": -5.3, "rev-vdW-DF2": -3.0, "RPBE": -5.7, "ωB97M-V": -6.0}, "spread_in_decades": 3.3}, {"celsius": 200, "log10_per_second": {"r²SCAN+rVV10": -0.1, "CCSD(T) on a cluster": -2.6, "HSE06-D3(BJ)": -1.8, "rev-vdW-DF2": 0.0, "RPBE": -2.1, "ωB97M-V": -2.4}, "spread_in_decades": 2.6}, {"celsius": 300, "log10_per_second": {"r²SCAN+rVV10": 1.8, "CCSD(T) on a cluster": -0.2, "HSE06-D3(BJ)": 0.4, "rev-vdW-DF2": 1.9, "RPBE": 0.2, "ωB97M-V": 0.0}, "spread_in_decades": 2.1}, {"celsius": 400, "log10_per_second": {"r²SCAN+rVV10": 3.2, "CCSD(T) on a cluster": 1.4, "HSE06-D3(BJ)": 2.0, "rev-vdW-DF2": 3.3, "RPBE": 1.8, "ωB97M-V": 1.6}, "spread_in_decades": 1.9}]}, {"of": "Backwards from the path's end over the saddle. The molecule can desorb instead, so this doesn't rank gases by how readily they react.", "rates": [{"celsius": 100, "log10_per_second": {"r²SCAN+rVV10": 1.2, "CCSD(T) on a cluster": -2.2, "HSE06-D3(BJ)": -0.4, "rev-vdW-DF2": 1.6, "RPBE": null, "ωB97M-V": -1.6}, "spread_in_decades": 3.8}, {"celsius": 200, "log10_per_second": {"r²SCAN+rVV10": 3.1, "CCSD(T) on a cluster": 0.5, "HSE06-D3(BJ)": 1.9, "rev-vdW-DF2": 3.5, "RPBE": null, "ωB97M-V": 0.9}, "spread_in_decades": 3.0}, {"celsius": 300, "log10_per_second": {"r²SCAN+rVV10": 4.4, "CCSD(T) on a cluster": 2.2, "HSE06-D3(BJ)": 3.4, "rev-vdW-DF2": 4.7, "RPBE": null, "ωB97M-V": 2.6}, "spread_in_decades": 2.5}, {"celsius": 400, "log10_per_second": {"r²SCAN+rVV10": 5.3, "CCSD(T) on a cluster": 3.4, "HSE06-D3(BJ)": 4.4, "rev-vdW-DF2": 5.5, "RPBE": null, "ωB97M-V": 3.7}, "spread_in_decades": 2.1}]}]}, "notes": ["Si101–O113 parted between intermediate 1 and the path's end, along a rough scan that rose by 0.02 eV at most and stayed below the highest saddle.", "Where two minima follow each other on the path, the saddle between them wasn't located. They can differ in conformation or in bonding.", "A separate search over sites and conformers found no product of this equation alone that lies more than 0.05 eV below this path's."], "states": {"about": "All of these are r²SCAN+rVV10's, unless a key names another method. An atom's number is its place in the cell, and a bonded neighbour is any atom within about 1.3 times the sum of the covalent radii, which at a saddle can be a mere contact. Energies count from the surface before the step, with any arriving gas far away. An imaginary wavenumber is from DFT's curvature along a direction that the optimiser's model gave, so its size is a lower limit. Stiff vibrations are the harmonic ones above 1300 cm⁻¹, of the atoms around the reacting bonds alone. A slab's gap and edges are those of the whole thin slab at its k-points, surface states and underside included, so they aren't the material's own. Where a molecule has no bound empty level, its LUMO is a state of its box. The dipole is the whole cell's, and is positive where its positive end is on top.", "in_order": [{"state": "the surface before the step", "is": "a minimum", "energy_eV": 0.0, "lengths_Å": {"H99–O113": 5.49, "Si101–O96": 3.94, "H97–O98": 2.93, "O98–H99": 0.98, "Si101–O113": 1.62, "O96–H97": 0.97}, "bonded_neighbours_Å": {"O96": "H97 0.97, Si72 1.63", "H97": "O96 0.97", "O98": "H99 0.98, Si74 1.60", "H99": "O98 0.98", "Si101": "O113 1.62, O118 1.64, O100 1.65, C104 1.84", "O113": "C112 1.43, Si101 1.62"}, "bader_charges_e": {"O96": -1.45, "H97": 0.63, "O98": -1.49, "H99": 0.66, "Si101": 3.23, "O113": -1.42}, "gap_eV": {"r²SCAN+rVV10": 5.76, "HSE06-D3(BJ)": 6.74}, "band_edges_from_the_vacuum_eV": {"r²SCAN+rVV10": {"highest_filled": -7.37, "lowest_empty": -1.6}, "HSE06-D3(BJ)": {"highest_filled": -8.12, "lowest_empty": -1.38}}, "dipole_e_Å": -0.25}, {"state": "the path's start", "is": "a minimum", "energy_eV": 0.21, "lengths_Å": {"H99–O113": 1.81, "Si101–O96": 3.55, "H97–O98": 1.89, "O98–H99": 0.98, "Si101–O113": 1.65, "O96–H97": 0.96}}, {"state": "the saddle", "is": "a saddle", "energy_eV": 1.21, "lengths_Å": {"H99–O113": 1.2, "Si101–O96": 1.93, "H97–O98": 1.29, "O98–H99": 1.17, "Si101–O113": 1.8, "O96–H97": 1.14}, "angles_deg": {"O98–H99–O113": 159, "Si101–O113–H99": 120, "O113–Si101–O96": 81, "H97–O96–Si101": 112, "H99–O98–H97": 80, "O96–H97–O98": 162}, "imaginary_wavenumber_per_cm": 739, "bonded_neighbours_Å": {"O96": "H97 1.14, Si72 1.67, Si101 1.93", "H97": "O96 1.14", "O98": "H99 1.17, Si74 1.61", "H99": "O98 1.17, O113 1.20", "Si101": "O100 1.69, O118 1.69, O113 1.80, O96 1.93, C104 1.87", "O113": "H99 1.20, C112 1.43, Si101 1.80"}, "bader_charges_e": {"O96": -1.56, "H97": 0.65, "O98": -1.48, "H99": 0.66, "Si101": 3.22, "O113": -1.35}, "gap_eV": {"r²SCAN+rVV10": 5.49, "HSE06-D3(BJ)": 6.42}, "dipole_e_Å": -0.13}, {"state": "intermediate 1", "is": "a minimum", "energy_eV": 0.74, "lengths_Å": {"H99–O113": 0.98, "Si101–O96": 1.71, "H97–O98": 0.99, "O98–H99": 1.68, "Si101–O113": 2.11, "O96–H97": 1.7}}, {"state": "the path's end", "is": "a minimum", "energy_eV": 0.35, "lengths_Å": {"H99–O113": 0.97, "Si101–O96": 1.67, "H97–O98": 0.98, "O98–H99": 1.92, "Si101–O113": 4.12, "O96–H97": 1.73}, "bonded_neighbours_Å": {"O96": "Si72 1.64, Si101 1.67", "H97": "O98 0.98", "O98": "H97 0.98, Si74 1.61", "H99": "O113 0.97", "Si101": "O118 1.63, O100 1.64, O96 1.67, C104 1.84", "O113": "H99 0.97, C112 1.42"}, "bader_charges_e": {"O96": -1.67, "H97": 0.64, "O98": -1.48, "H99": 0.6, "Si101": 3.22, "O113": -1.16}, "gap_eV": {"r²SCAN+rVV10": 4.76, "HSE06-D3(BJ)": 5.93}, "dipole_e_Å": -0.27}, {"state": "the surface after the step", "is": "a minimum", "lengths_Å": {"Si101–O96": 1.67, "H97–O98": 0.97, "O96–H97": 1.8}, "stiff_vibrations_per_cm": [1436, 2999, 3037, 3632], "bonded_neighbours_Å": {"O96": "Si72 1.64, Si101 1.67", "H97": "O98 0.97", "O98": "H97 0.97, Si74 1.61", "Si101": "O118 1.63, O100 1.63, O96 1.67, C104 1.84"}, "bader_charges_e": {"O96": -1.67, "H97": 0.64, "O98": -1.47, "Si101": 3.23}, "gap_eV": {"r²SCAN+rVV10": 6.09, "HSE06-D3(BJ)": 7.03}, "band_edges_from_the_vacuum_eV": {"r²SCAN+rVV10": {"highest_filled": -7.51, "lowest_empty": -1.41}, "HSE06-D3(BJ)": {"highest_filled": -8.23, "lowest_empty": -1.2}}, "dipole_e_Å": -0.11}, {"state": "the leaving gas", "is": "a molecule of CH₄O", "lengths_Å": {"H99–O113": 0.96}, "stiff_vibrations_per_cm": [1376, 1475, 1495, 1508, 2989, 3037, 3113, 3832], "bonded_neighbours_Å": {"H99": "O113 0.96", "O113": "H99 0.96, C112 1.42"}, "bader_charges_e": {"H99": 0.56, "O113": -1.11}, "homo_lumo_gap_eV": {"r²SCAN+rVV10": 6.43, "HSE06-D3(BJ)": 7.07}}]}, "structures": {"about": "Positions in Å of the reacting groups and the atoms that hold them, with the vacuum along +z. The slab is periodic in its plane, so two bonded atoms may be printed a cell apart. The minima and saddles are r²SCAN+rVV10's.", "the path's start": "Si72 8.18 6.49 14.73; Si74 7.48 1.82 14.88; O96 8.21 5.20 15.68; H97 7.48 4.56 15.70; O98 7.46 2.74 16.20; H99 8.34 3.05 16.51; O100 11.26 5.17 15.69; Si101 11.35 4.22 17.00; C104 11.77 5.27 18.47; C112 9.92 2.38 18.28; O113 9.97 3.36 17.23; H114 10.50 2.69 19.14; H115 10.31 1.42 17.91; H116 8.88 2.26 18.57; O118 12.45 3.04 16.68", "the saddle": "Si72 8.33 6.30 14.72; Si74 7.33 1.94 14.78; O96 8.72 4.91 15.56; H97 7.91 4.11 15.63; O98 7.26 3.05 15.95; H99 8.06 3.06 16.81; O100 11.18 5.34 15.63; Si101 10.20 4.56 16.76; C104 10.14 5.85 18.11; C112 9.29 2.62 18.61; O113 9.00 3.42 17.46; H114 9.94 3.18 19.29; H115 9.79 1.69 18.32; H116 8.35 2.40 19.11; O118 11.31 3.30 16.92", "the path's end": "Si72 8.30 6.42 14.71; Si74 7.36 1.88 14.83; O96 8.58 5.07 15.59; H97 7.48 3.76 15.92; O98 7.15 2.86 16.10; H99 6.57 3.20 17.89; O100 11.16 5.40 15.87; Si101 9.84 4.83 16.66; C104 9.49 5.73 18.22; C112 6.19 2.41 19.62; O113 6.58 3.50 18.81; H114 6.25 2.74 20.66; H115 6.85 1.55 19.50; H116 5.16 2.10 19.41; O118 10.12 3.24 16.88"}, "run_times": ["search for the lowest product with the learned potential PET-MAD and D3(BJ), 2 runs (121 to 127 atoms): 519 to 912 s each on 16 vCPUs (AMD EPYC, Intel Xeon).", "first guesses at the step's saddles with the learned potential PET-MAD and D3(BJ), 2 runs (121 to 127 atoms): 555 to 1,040 s each on 16 vCPUs (AMD EPYC).", "relaxations with a learned potential, and not DFT, 2 runs (115 to 121 atoms): 28 to 61 s each on one shared H100.", "checks of the proposed structures with the learned potential PET-MAD and D3(BJ), 3 runs (121 to 127 atoms): 39 to 154 s each on 8 vCPUs (AMD EPYC, Intel Xeon).", "r²SCAN+rVV10 relaxation in our DFT code, with the learned potential PET-MAD choosing the steps, 11 runs (101 to 121 atoms): 30 to 89 s each on 16 vCPUs (AMD EPYC, Intel Xeon).", "r²SCAN+rVV10 single point in our DFT code, with a search for lower electronic states, 15 runs (101 to 121 atoms): 40 to 119 s each on 16 vCPUs (AMD EPYC, Intel Xeon).", "r²SCAN+rVV10 relaxation of a molecule in our DFT code, with the learned potential PET-MAD choosing the steps, 3 runs (6 to 26 atoms): 22 to 72 s each on 8 vCPUs (AMD EPYC).", "r²SCAN+rVV10 single point of a molecule in our DFT code, with a search for lower electronic states, 3 runs (6 to 26 atoms): 18 to 53 s each on 8 vCPUs (AMD EPYC).", "search for the step's paths with the learned potential PET-MAD and D3(BJ) (121 atoms): 5,116 s on 16 vCPUs (AMD EPYC).", "searches for saddles and their ends with a learned potential, and not DFT, 3 runs (121 atoms): 26 to 276 s each on one shared H100.", "turning groups about their bonds, with no energies: 2 s on 4 vCPUs (Intel Xeon).", "r²SCAN+rVV10 search for saddles and their ends in our DFT code, with the learned potential PET-MAD choosing the steps (121 atoms): 2,223 s on 16 vCPUs (AMD EPYC).", "rev-vdW-DF2 single point of a molecule in our DFT code, with a search for lower electronic states (6 atoms): 23 s on 8 vCPUs (Intel Xeon).", "RPBE single point of a molecule in our DFT code, with a search for lower electronic states (6 atoms): 14 s on 8 vCPUs (Intel Xeon).", "HSE06-D3(BJ) single point of a molecule in our DFT code, with a search for lower electronic states (6 atoms): 24 s on 8 vCPUs (Intel Xeon).", "ωB97M-V single point of a molecule in our DFT code, with a search for lower electronic states (6 atoms): 50 s on 8 vCPUs (AMD EPYC).", "rev-vdW-DF2 single point in our DFT code, with a search for lower electronic states (121 atoms): 37 s on 16 vCPUs (AMD EPYC).", "RPBE single point in our DFT code, with a search for lower electronic states (121 atoms): 33 s on 16 vCPUs (AMD EPYC).", "HSE06-D3(BJ) single point in our DFT code, with a search for lower electronic states (121 atoms): 12 s on one H200.", "ωB97M-V single point in our DFT code, with a search for lower electronic states (121 atoms): 23 s on one H200.", "rev-vdW-DF2 single points on 3 structures in our DFT code, with a search for lower electronic states (121 atoms): 123 s on 16 vCPUs (AMD EPYC).", "RPBE single points on 3 structures in our DFT code, with a search for lower electronic states (121 atoms): 80 s on 16 vCPUs (AMD EPYC).", "HSE06-D3(BJ) single points on 3 structures in our DFT code, with a search for lower electronic states (121 atoms): 49 s on one H200.", "ωB97M-V single points on 3 structures in our DFT code, with a search for lower electronic states (121 atoms): 73 s on one H200.", "r²SCAN+rVV10 force constants by finite differences in our DFT code, 4 runs (115 to 121 atoms): 458 to 726 s each on 16 vCPUs (AMD EPYC).", "r²SCAN+rVV10 force constants by finite differences in our DFT code (6 atoms): 142 s on 8 vCPUs (Intel Xeon).", "single points of a molecule or a capped cluster in HSE06-D3(BJ), ωB97M-V, r²SCAN+rVV10, in a triple-zeta basis, in our DFT code, 5 runs (6 to 26 atoms): 6 to 24 s each on 8 vCPUs (AMD EPYC).", "CCSD(T) of a molecule or a capped cluster in a triple-zeta basis, with MP2 in a quadruple-zeta one, in our DFT code, 3 runs (26 atoms): 62 to 72 s each on 32 vCPUs (AMD EPYC).", "CCSD(T) of a molecule or a capped cluster in a triple-zeta basis, with MP2 in a quadruple-zeta one, in our DFT code (20 atoms): 113 s on 16 vCPUs (AMD EPYC).", "CCSD(T) of a molecule or a capped cluster in a triple-zeta basis, with MP2 in a quadruple-zeta one, in our DFT code (6 atoms): 11 s on 8 vCPUs (AMD EPYC)."]}